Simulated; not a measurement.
{"material": "amorphous SiO₂/largely crystalline HfO₂ with an oxide layer of 75% B and 25% Sm", "family": "dipole layers between amorphous silica and largely crystalline hafnia", "design": {"dopant": "Sm", "codopant": "B", "share": 75}, "added_cations_1e14_per_cm2": {"B": 5.44, "Sm": 1.81}, "method": "Learned potentials made this structure. NEP89 quenched the two films, and PET-MAD relaxed them, and then, with every mass set to 25 u, melted the middle of the stack at 5000 K, held it at 3200 K for 4.5 ps, cooled it to 1400 K in 9 ps and then to 100 K, and relaxed it. r²SCAN in our DFT code at 500 eV (PAW, Γ point, dipole correction) then relaxed it for up to 12 steps, towards 0.12 eV/Å. Atoms tagged 0 stayed where the potentials put them, and those tagged 2 moved as one body. The undoped stacks' and crystalline oxides' values were calculated beforehand in our DFT code, with the same PAW files. A threshold shift is the vacuum step of a blank, which is the same stack with a layer of HfO₂, less this stack's. The learned potential is poor for open 4f shells, so it melted Y in place of Sm, and only the DFT relaxation tells the two apart. There Sm is trivalent, with its 4f electrons held in the core, so their levels are left out of the gap.", "check_against_measurements": "This method missed its check: for six elements, differences between mean shifts were 0.32 V off, where 0.25 was allowed and predicting no change gives 0.44. That supports a large change's direction, and not its size. The other quantities are unchecked. No measured shift was compared for B. No measured shift was compared for Sm.", "limits": "There is no silicon channel, gate metal or fixed charge, and the layer was put at the interface by hand. The potentials have no explicit long-range electrostatics. PET-MAD's energies favour large dipoles more than r²SCAN's do, so it probably exaggerates differences between layers. The slab's free faces can set its gap. The melt's height is fixed by an assumed volume for each oxide, which the added thickness mostly repeats.", "note": "This is one small glass. Its step scatters from glass to glass by 0.6 to 1.2 V, depending on the layer, so only the mean of many is a prediction. A state's shares are as our DFT code divides it among the atoms, and another division would give other shares.", "caution": "Some of these results are doubtful; see the notes after them.", "zero_of_the_shifts": "The blank only adds HfO₂ to HfO₂, which should shift nothing, yet its vacuum step lies 0.26 ± 0.05 V from that of the stack with no layer, for an unknown cause. So the zero of these shifts is unsure by about that much, and those from the blank were mostly more negative than the measured ones. This layer's mean shift is negative from the blank and positive from the stack with no layer, so the calculation doesn't show which way it moves a threshold.", "threshold_shift_of_all_cells_V": {"mean": -0.208, "standard_error": 0.078, "cells": 127, "mean_from_the_stack_with_no_layer": 0.052}, "r2SCAN": {"vacuum_step_hafnia_less_silica_eV": -1.616, "slab_gap_eV": 4.123, "highest_filled_state_shares": {"Si": 0.01, "O": 0.95, "Hf": 0.03, "B": 0.02, "Sm": 0.0}, "lowest_empty_state_shares": {"Si": 0.0, "O": 0.39, "Hf": 0.61, "B": 0.0, "Sm": 0.0}, "threshold_shift_V": 0.09, "largest_force_left_eV_per_angstrom": 0.169, "dopants": {"B": {"effective_coordination_number": 2.81, "oxygen_bond_angstrom": 1.353, "share_of_its_oxygens_on_Si": 0.29, "share_of_its_oxygens_on_Hf": 0.65}, "Sm": {"effective_coordination_number": 4.82, "oxygen_bond_angstrom": 2.272, "share_of_its_oxygens_on_Si": 0.4, "share_of_its_oxygens_on_Hf": 0.5}}, "Si_O_Si_bridges": 43, "oxygens_on_one_Si": 10, "O_O_bonds": 0}, "structure_from_the_learned_potentials": {"cell_angstrom": [10.5, 10.5, 29.0], "elements": "Si Si O O Si O Si O Si Si O O O O O O Si O O Si O O Si O O O O O Si O O O O Si O O Si Si O O Si O Si Si O O Si Si O O O O O O Si O O O O O O O Si O O Si O Si Si O O Si O O O Hf Hf O Hf Hf O Hf Hf O O O O O O Hf O O O O O O O O O Hf Hf O O O Hf Hf O O O Hf O O O O Hf O Hf O O Hf Hf O Hf Hf Hf Hf O O O O O Hf O Hf O O O O O Hf O O O Hf O B B O Sm Sm O O O O B B O O B O O O O B", "tags": "10101111000111100010000110110000000110011110001110101001110001100001000111221222111212212211122122212112111212222121112212112121112222112121112211111111111111111111", "positions_angstrom": [[1.682, 5.889, 13.171], [3.743, 7.962, 6.304], [9.749, 8.456, 13.394], [6.683, 7.696, 8.199], [9.981, 5.043, 10.988], [1.28, 7.883, 9.609], [6.211, 8.378, 11.227], [2.698, 5.612, 9.343], [7.82, 4.75, 7.357], [2.595, 2.684, 7.633], [5.491, 1.182, 6.47], [2.639, 0.171, 12.484], [5.435, 4.208, 13.135], [4.93, 0.345, 13.521], [6.321, 9.575, 10.113], [7.615, 5.301, 8.875], [2.109, 6.927, 8.613], [10.08, 1.79, 8.47], [6.392, 6.884, 10.59], [6.416, 6.373, 9.083], [4.412, 10.348, 8.432], [3.906, 3.559, 7.952], [4.159, 0.345, 6.896], [7.429, 8.66, 12.254], [4.798, 8.334, 11.922], [9.396, 4.462, 7.193], [3.579, 2.558, 12.526], [4.622, 0.897, 10.848], [6.806, 7.455, 6.587], [1.114, 6.364, 7.481], [6.284, 1.548, 8.967], [2.072, 2.208, 9.069], [2.573, 7.153, 5.452], [4.028, 4.717, 9.073], [5.128, 5.672, 8.42], [0.038, 3.848, 10.025], [10.145, 7.862, 9.673], [6.64, 1.864, 7.401], [7.368, 5.939, 6.331], [3.074, 5.171, 12.758], [10.171, 1.399, 12.482], [1.78, 7.523, 13.116], [8.957, 9.17, 12.219], [9.496, 8.738, 6.659], [3.752, 9.564, 6.004], [1.523, 3.654, 6.96], [4.089, 1.029, 12.332], [0.532, 2.346, 9.66], [4.408, 4.206, 10.595], [0.493, 5.216, 5.264], [8.615, 4.646, 11.796], [6.892, 3.44, 7.124], [0.605, 5.346, 12.095], [9.544, 8.254, 8.22], [1.056, 6.641, 5.889], [9.722, 6.369, 10.11], [9.624, 8.924, 10.757], [0.404, 1.493, 11.044], [3.296, 7.754, 7.868], [2.926, 1.389, 6.743], [8.011, 1.134, 7.004], [9.004, 0.298, 12.45], [4.122, 4.077, 12.209], [10.473, 7.84, 5.707], [5.292, 7.533, 5.971], [9.605, 1.288, 6.976], [10.063, 10.273, 6.594], [5.438, 0.31, 9.596], [0.107, 3.94, 6.256], [7.954, 8.522, 6.117], [10.096, 2.412, 5.867], [8.573, 3.888, 13.243], [3.258, 5.864, 19.753], [3.716, 7.768, 15.397], [1.875, 4.042, 21.919], [8.594, 0.541, 23.301], [7.026, 5.894, 18.372], [4.593, 7.546, 21.726], [3.348, 0.543, 23.311], [6.009, 2.292, 22.2], [5.763, 9.355, 19.928], [0.205, 7.606, 14.873], [0.757, 0.665, 16.079], [9.845, 4.045, 21.715], [0.435, 2.258, 20.146], [9.844, 0.544, 21.719], [4.644, 2.296, 23.677], [5.87, 2.236, 20.147], [4.594, 0.546, 21.723], [0.761, 5.793, 22.201], [3.339, 2.333, 19.668], [7.895, 0.312, 18.699], [5.945, 4.022, 18.24], [9.842, 7.544, 21.716], [1.874, 7.545, 21.921], [5.496, 2.726, 15.08], [9.892, 2.295, 23.675], [7.452, 9.294, 23.725], [7.451, 5.789, 23.73], [6.559, 9.315, 18.053], [6.008, 9.293, 22.203], [4.614, 9.303, 16.957], [8.088, 7.978, 18.482], [2.201, 2.293, 23.736], [9.776, 0.64, 19.525], [6.846, 2.219, 18.498], [5.378, 0.89, 17.952], [2.202, 9.294, 23.735], [3.214, 7.449, 17.705], [3.346, 7.543, 23.312], [7.123, 0.543, 21.909], [4.594, 4.05, 21.725], [1.874, 0.543, 21.922], [0.819, 4.065, 17.909], [0.761, 2.292, 22.204], [2.015, 2.274, 16.69], [9.798, 7.475, 19.423], [5.78, 5.781, 20.102], [9.893, 9.289, 23.675], [8.597, 7.539, 23.302], [10.067, 4.011, 19.586], [7.45, 2.29, 23.724], [4.181, 0.559, 19.692], [4.303, 7.663, 19.599], [0.76, 9.292, 22.204], [1.896, 5.942, 18.249], [7.124, 4.043, 21.91], [1.128, 5.759, 14.692], [8.686, 5.574, 19.441], [3.2, 9.359, 19.727], [7.12, 7.541, 21.917], [3.346, 4.043, 23.312], [9.892, 5.79, 23.672], [8.597, 4.04, 23.3], [9.036, 6.929, 15.644], [0.794, 9.245, 15.774], [4.643, 5.794, 23.687], [8.71, 2.715, 18.925], [2.2, 5.794, 23.732], [4.346, 4.081, 19.57], [10.49, 9.292, 20.027], [0.666, 5.807, 20.016], [4.645, 9.295, 23.681], [6.006, 5.79, 22.208], [9.222, 1.005, 15.599], [8.135, 0.404, 15.749], [1.998, 3.391, 17.425], [2.624, 0.383, 14.868], [3.558, 8.673, 13.496], [4.709, 0.868, 15.674], [3.092, 4.21, 17.739], [7.032, 10.335, 16.012], [5.719, 7.408, 18.115], [9.791, 2.821, 13.099], [2.023, 0.533, 13.656], [6.045, 3.291, 13.988], [7.317, 2.935, 13.588], [0.311, 0.528, 17.921], [3.86, 8.159, 16.654], [0.724, 0.921, 13.694], [8.741, 4.917, 14.458], [0.397, 7.155, 17.829], [7.656, 5.274, 16.578], [8.463, 5.705, 15.57]]}, "structure_after_r2SCAN": {"cell_angstrom": [10.5, 10.5, 29.0], "elements": "Si Si O O Si O Si O Si Si O O O O O O Si O O Si O O Si O O O O O Si O O O O Si O O Si Si O O Si O Si Si O O Si Si O O O O O O Si O O O O O O O Si O O Si O Si Si O O Si O O O Hf Hf O Hf Hf O Hf Hf O O O O O O Hf O O O O O O O O O Hf Hf O O O Hf Hf O O O Hf O O O O Hf O Hf O O Hf Hf O Hf Hf Hf Hf O O O O O Hf O Hf O O O O O Hf O O O Hf O B B O Sm Sm O O O O B B O O B O O O O B", "tags": "10101111000111100010000110110000000110011110001110101001110001100001000111221222111212212211122122212112111212222121112212112121112222112121112211111111111111111111", "positions_angstrom": [[1.502, 5.791, 13.253], [3.743, 7.962, 6.304], [9.649, 8.672, 13.51], [6.683, 7.696, 8.199], [9.948, 5.008, 10.918], [1.283, 7.895, 9.608], [6.187, 8.397, 11.165], [2.699, 5.613, 9.336], [7.82, 4.75, 7.357], [2.595, 2.684, 7.633], [5.491, 1.182, 6.47], [2.475, 0.181, 12.167], [5.242, 4.245, 13.189], [4.691, 0.372, 13.432], [6.378, 9.613, 10.086], [7.615, 5.301, 8.875], [2.109, 6.927, 8.613], [10.08, 1.79, 8.47], [6.417, 6.888, 10.585], [6.416, 6.373, 9.083], [4.412, 10.348, 8.432], [3.906, 3.559, 7.952], [4.159, 0.345, 6.896], [7.351, 8.622, 12.266], [4.694, 8.388, 11.67], [9.396, 4.462, 7.193], [3.421, 2.57, 12.473], [4.608, 0.962, 10.784], [6.806, 7.455, 6.587], [1.114, 6.364, 7.481], [6.284, 1.548, 8.967], [2.072, 2.208, 9.069], [2.573, 7.153, 5.452], [4.028, 4.717, 9.073], [5.128, 5.672, 8.42], [0.141, 3.901, 9.953], [10.146, 7.865, 9.675], [6.64, 1.864, 7.401], [7.368, 5.939, 6.331], [2.916, 5.191, 12.712], [9.971, 1.404, 12.331], [1.484, 7.424, 13.203], [8.865, 9.183, 12.227], [9.496, 8.738, 6.659], [3.752, 9.564, 6.004], [1.523, 3.654, 6.96], [3.925, 1.042, 12.198], [0.537, 2.374, 9.618], [4.368, 4.218, 10.607], [0.493, 5.216, 5.264], [8.513, 4.495, 11.511], [6.892, 3.44, 7.124], [0.395, 5.238, 12.211], [9.544, 8.254, 8.22], [1.056, 6.641, 5.889], [9.751, 6.361, 10.087], [9.605, 8.862, 10.81], [0.294, 1.516, 10.962], [3.296, 7.754, 7.868], [2.926, 1.389, 6.743], [8.011, 1.134, 7.004], [8.788, 0.333, 12.257], [3.987, 4.09, 12.197], [10.473, 7.84, 5.707], [5.292, 7.533, 5.971], [9.605, 1.288, 6.976], [10.063, 10.273, 6.594], [5.445, 0.315, 9.583], [0.107, 3.94, 6.256], [7.954, 8.522, 6.117], [10.096, 2.412, 5.867], [8.43, 3.877, 13.015], [3.09, 5.7, 19.224], [3.939, 7.53, 15.136], [1.718, 3.937, 21.445], [8.437, 0.436, 22.827], [6.852, 5.832, 17.944], [4.436, 7.441, 21.252], [3.191, 0.438, 22.837], [5.852, 2.187, 21.726], [5.583, 9.246, 19.496], [-0.025, 7.493, 14.944], [0.539, 0.498, 15.722], [9.688, 3.94, 21.241], [0.279, 2.174, 19.716], [9.687, 0.439, 21.245], [4.487, 2.191, 23.203], [5.748, 2.155, 19.669], [4.436, 0.442, 21.249], [0.604, 5.688, 21.727], [3.22, 2.169, 19.11], [7.746, 0.2, 18.224], [5.776, 3.943, 17.814], [9.686, 7.439, 21.242], [1.717, 7.44, 21.447], [5.509, 2.717, 15.071], [9.735, 2.19, 23.201], [7.295, 9.189, 23.251], [7.294, 5.684, 23.256], [6.388, 9.22, 17.591], [5.852, 9.188, 21.729], [4.293, 9.288, 16.721], [7.891, 7.841, 18.108], [2.044, 2.188, 23.262], [9.576, 0.552, 19.094], [6.708, 2.159, 17.995], [5.309, 0.753, 17.538], [2.045, 9.188, 23.261], [2.961, 7.363, 17.301], [3.189, 7.438, 22.838], [6.966, 0.438, 21.435], [4.437, 3.945, 21.251], [1.716, 0.438, 21.448], [0.704, 3.816, 17.424], [0.604, 2.188, 21.73], [2.01, 2.091, 16.175], [9.648, 7.342, 18.926], [5.611, 5.711, 19.642], [9.736, 9.184, 23.201], [8.44, 7.434, 22.828], [9.929, 3.888, 19.105], [7.293, 2.185, 23.25], [4.038, 0.37, 19.236], [4.108, 7.533, 19.152], [0.603, 9.187, 21.73], [1.745, 5.766, 17.677], [6.967, 3.938, 21.436], [1.057, 5.646, 14.826], [8.535, 5.456, 18.976], [3.007, 9.214, 19.386], [6.963, 7.436, 21.443], [3.189, 3.938, 22.838], [9.735, 5.685, 23.198], [8.44, 3.935, 22.826], [8.624, 6.975, 15.39], [0.614, 9.102, 15.831], [4.486, 5.689, 23.213], [8.553, 2.597, 18.512], [2.043, 5.688, 23.258], [4.197, 3.937, 19.106], [10.305, 9.171, 19.495], [0.533, 5.707, 19.479], [4.488, 9.19, 23.207], [5.849, 5.686, 21.734], [9.006, 0.762, 15.265], [7.999, 0.014, 15.363], [1.898, 3.218, 16.933], [2.337, 0.004, 14.532], [3.424, 8.564, 13.326], [4.178, 1.052, 15.537], [2.973, 4.063, 17.206], [6.955, 9.848, 15.59], [5.51, 7.319, 17.63], [9.642, 2.795, 13.027], [1.804, 0.362, 13.335], [5.946, 3.316, 13.948], [7.166, 2.973, 13.408], [0.191, 0.672, 17.567], [3.761, 8.046, 16.346], [0.545, 0.843, 13.46], [8.631, 5.046, 14.086], [0.15, 6.911, 17.225], [7.409, 5.099, 16.154], [8.187, 5.704, 15.224]]}, "notes_on_the_results": {"known_limit": "Where our DFT code holds a lanthanide's 4f shell in the core, it uses pslibrary's PAW files with an added f projector. That projector was set by agreement with VASP, so a repeat in VASP isn't wholly independent. "}, "run_times": ["melt and quench of 2 cells with the learned potential PET-MAD, 64 runs (164 atoms): 2,184 to 7,458 s each on 4 vCPUs (AMD EPYC, Intel Xeon).", "r²SCAN relaxation in our DFT code, 128 runs (164 atoms): 127 to 865 s each on 16 vCPUs (AMD EPYC, Intel Xeon).", "HSE06 single point in our DFT code, 4 runs (164 atoms): 640 to 742 s each on 16 vCPUs (AMD EPYC, Intel Xeon)."]}